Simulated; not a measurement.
{"formula": "Na3Li3HgBr8", "space_group": "R-3m", "property": "spin–orbit splittings at the band edges", "method": {"name": "r²SCAN with spin–orbit coupling", "program": "dft", "known_error": "In our tests on 11 semiconductors with no atom heavier than tellurium, r²SCAN's split-off energies were typically 5% under the measured ones (in Carrier and Wei, arXiv:cond-mat/0403409), while its gaps are usually too narrow, and its spin splittings have had only one test against measurement (Sakano et al., arXiv:1205.3005)."}, "notes": ["The bands, and so the gap, were made self-consistent with spin–orbit coupling, with no atom moved.", "The crystal has an inversion, which with time reversal keeps every level twofold, so no band's spins are split.", "The remaining notes are on the crystal's structure and ground state.", "The gap of a halide in r²SCAN+rVV10 is typically 25 to 35% too narrow, by our tests."], "values": {"r²SCAN_gap_without_the_coupling_eV": 2.31, "r²SCAN_gap_with_the_coupling_eV": 2.28, "valence_top_at": "Γ", "conduction_bottom_at": "Γ", "valence_spin_splitting_meV": 0, "valence_spin_splitting_coefficient_α_eV_Å": 0, "conduction_spin_splitting_meV": 0, "conduction_spin_splitting_coefficient_α_eV_Å": 0}, "structure": {"cell": {"a": 7.968, "c": 19.994}, "sites": [["Na", "9d", 0.5, 0, 0.5], ["Li", "9e", 0.5, 0, 0], ["Hg", "3a", 0, 0, 0], ["Br", "6c", 0, 0, 0.2561], ["Br", "18h", 0.1629, 0.8371, 0.5885]], "relaxed_in": "r²SCAN+rVV10", "starting_structure": "a calculated one from the Alexandria database"}, "ground_state": {"method": "r²SCAN+rVV10", "program": "dft", "energy_above_hull_meV_per_atom": 14, "magnetic_order": "none"}, "notes_on_the_results": {"notes": ["Without the coupling, neither edge is a threefold level that lies clear of the other bands, so no split-off energy is given."]}, "run_times": {"this_property": ["r²SCAN single point, 2 runs (15 atoms): 9 s (3×3×3 k-mesh) and 18 s (5×5×5 k-mesh) on 4 vCPUs (Intel Xeon).", "r²SCAN single point with band energies (15 atoms, 3×3×3 k-mesh, bands at 40 k-points): 7 s on 16 vCPUs (Intel Xeon).", "r²SCAN single point with band energies (15 atoms, 3×3×3 k-mesh, bands at 19 k-points): 14 s on 4 vCPUs (Intel Xeon).", "r²SCAN+SOC single point with band energies (15 atoms, 3×3×3 k-mesh, with a search for the band edges over many further k-points): 7 s on 16 vCPUs (Intel Xeon).", "Together these used 6.5 vCPU-minutes."]}}